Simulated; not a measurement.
{"formula": "CaPd2Sb", "space_group": "R-3m", "property": "orbital make-up of the electronic states", "method": {"name": "r²SCAN, with Löwdin's projections of the states", "program": "our DFT code", "known_error": "In our tests on 61 crystals, our DFT code and VASP agreed within 0.05 eV on a centre and 1 point on a share nine times in ten, but another choice of orbitals often changes a share by 10 to 60% of itself, and typically moves a centre by 0.1 eV, or by 0.3 for an early metal's d and 0.7 for a metal's p."}, "notes": ["Our DFT code projects the states on free atoms' orbitals, made orthogonal by Löwdin's method, and our own script averages over energy, so counts and shares are approximate.", "A shell's centre is the mean energy of the middle 80% of its filled states, over all its element's atoms, and its marks are the means around their 10% and 90% points. Its count includes its share of the bonds, so a formally empty shell has one too.", "Energies are from the Fermi level, and states are counted down to −12 eV, or −17 for Sb 5s and Sb 5p. A shell may have gaps between its marks, so its centre is a mean and needn't be a level. Weight in a distant band can pull a mark far out, and the centre too.", "Densities of states are of both spins, and are converged to about 5%, except beside narrow peaks and in dips. Those at the Fermi level are averaged over about 0.1 eV, so beside a steep edge they take in its tail.", "The rest of the states lies in shells that aren't named, such as most elements' outer s, or in no orbital, as between the atoms. Most metals' empty p shells aren't projected on, so their neighbours' counts and shares take in part of that weight.", "The empty d shell of Ca is projected on for the shares, and not for the counts.", "The d shell of Ca is wide enough to take in part of the neighbours' states, so its weight at the Fermi level can be too high.", "These states are calculated without spin–orbit coupling, which would split Sb 5p."], "caution": "The crystal's structure or ground state is in some doubt; see the notes after the results.", "values": {"filled_shells": {"Pd 4d": {"electrons_per_atom": 9.5, "centre_eV": -3.05, "lower_mark_eV": -4.8, "upper_mark_eV": -1.8}, "Sb 5s": {"electrons_per_atom": 1.6, "centre_eV": -10.08, "lower_mark_eV": -10.7, "upper_mark_eV": -4.8}, "Sb 5p": {"electrons_per_atom": 3.9, "centre_eV": -3.4, "lower_mark_eV": -5.7, "upper_mark_eV": -0.5}}, "states_at_the_fermi_level_per_eV_per_atom": 0.44, "mean_states_per_eV_per_atom_in_ranges_from_the_fermi_level": {"−1.5 to 0 eV": 0.48, "−0.3 to 0 eV": 0.49, "0 to 0.3 eV": 0.36, "0 to 1.5 eV": 0.33}, "shares_at_the_fermi_level_percent": {"Sb 5p": 37, "Pd 4d": 37, "Ca 3d": 12, "Sb 5s": 2, "the rest": 12}, "states_at_the_fermi_level_per_eV_per_atom_of_its_element": {"Ca 3d": 0.22, "Pd 4d": 0.32, "Sb 5s": 0.032, "Sb 5p": 0.66}}, "structure": {"cell": {"a": 4.587, "c": 14.263}, "sites": [["Ca", "3a", 0, 0, 0], ["Pd", "6c", 0, 0, 0.2039], ["Sb", "3b", 0, 0, 0.5]], "relaxed_in": "r²SCAN", "starting_structure": "a calculated one from the Alexandria database"}, "ground_state": {"method": "r²SCAN", "program": "our DFT code", "energy_above_hull_meV_per_atom": 63, "magnetic_order": "none"}, "notes_on_the_results": {"notes": ["Within 1.5 eV of the Fermi level the density of states, per eV and atom and averaged over about 0.1 eV, is highest (0.59) at −0.70 eV. Within 1.5 eV of the Fermi level it is lowest (0.14) at +0.45 eV.", "The remaining notes are on the crystal's structure and ground state.", "The crystal lies 63 meV per atom above another structure of this formula, one from Alexandria in space group Pnma."]}, "run_times": {"this_property": ["Our DFT code, r²SCAN single point with density of states, 2 runs (4 atoms, 9×9×9 k-mesh, 17×17×17 k-mesh for the density of states): 54 s each on 4 vCPUs (Intel Xeon).", "Of these, the runs added for the analysis of the shells (methods run: r²SCAN) used 3.6 vCPU-minutes.", "Of these, the runs added for the analysis of the Fermi level (methods run: r²SCAN) used 3.6 vCPU-minutes.", "A calculation may also rest on runs that weren't added for it."]}}